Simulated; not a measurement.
{"step": "H2* → 2 H*", "covered_by": "Cl*, 11 in the cell, or 9.9 a nm²", "face": "CoSi₂(111)", "about": "Part of a network of reactions for the thermal atomic layer deposition of CoSi2 on itself. The slab was cut from the crystal at rev-vdW-DF2's lattice (a = 5.349 Å), and is 10.7 Å thick, with its lowest 50% of atoms held and Si outermost. In rev-vdW-DF2 it had the lowest surface energy of 18 endings of 9 low-index faces that aren't polar, each in its smallest cell, at chemical potentials midway between those of the film's equilibria with its two neighbouring solids. In rev-vdW-DF2's tests of this slab with Cl, CO and an adatom, a finer k-mesh than the energies' moved an energy of adsorption by up to 0.02 eV (1.6%), a wider cell (where the site was the same) by 0.01 eV (1.2%), and more held layers by 0.09 eV (7.5%), where the percentages are of those energies' mean size.", "method": "Plane-wave PAW DFT in our DFT code. rev-vdW-DF2 made the structures and vibrations, from starts that learned potentials proposed, and r²SCAN+rVV10, optB88-vdW and RPBE are single points on those structures. optB88-vdW is close kin to rev-vdW-DF2, so their agreement shows little. RPBE has no dispersion, so it binds large fragments too weakly, to the slab and to each other. A star marks what is adsorbed. Energies are electronic, with no zero-point energy unless they say so. PET-MAD ran with D3 dispersion. The slab is Co36Si72, with its lowest 54 atoms held, in a cell of 1.12 nm² by 27.5 Å, with a dipole correction. Its k-mesh is 2×2 shifted for structures and 3×3 shifted for energies, which are extrapolated from a Gaussian smearing of 0.2 eV. Each energy had a search for lower electronic states. rev-vdW-DF2's also tested for a magnet, and the other methods have spin only where it found one. In a bond or a structure the slab's atoms are marked (s) and the layer's (l), and z is from the slab's highest atom under the layer alone. Atoms count as bonded within 1.22 times the sum of their covalent radii plus 0.1 Å, and hollows of different stacking aren't told apart. Wavenumbers are with the slab held still, so by the reduced mass the stretch of a bond to one of its atoms is too low, by up to about half where that atom is much the lighter. The layer is held still too, so the stretch of a heavy atom's bond to one of its light atoms can be several times too low. The layer's copies are spectators, and whatever the equation names is added to them. Every structure has that same count, which stay whole on the slab but are arranged anew, and its energy is taken against the layer alone, as its own search arranged it, which needn't be the lowest way. What is added can squeeze the spectators into the rest of a small cell, which can cost more than on a wide face at this coverage. Only a metal atom that is added, bare or in a complex, may bond to spectators, and not if one of its ligands is their like. Any other bond to one counts as another species, and so as another step. Whether such a layer would form, or last at a process's temperature, isn't tested here. Each reactant and product is at its lowest found, in a cell of its own with the whole layer. But H2* was sought by landing the free molecule, so a lower form may lie behind a barrier. A path may pass through such a form, and the values still count from the given one.", "the_layer_alone_in_rev-vdW-DF2": {"copies_by_their_bonds": {"Cl to 1 Si": 9, "Cl to 1 Co and 1 Si": 2}, "it_rebuilds_the_face": "It moves atoms of the slab by up to about 1.5 Å."}, "search": "The learned potential PET-MAD began 18 scans and 40 guesses with the bonds half made, tried tops in 96 further arrangements of the spectators, and refined the lowest. A further search put DFT's top on the clean face among the spectators. DFT tried only the lowest few paths, and a lower one may exist. Moves between sites, of the spectators too, are taken to be faster than the step.", "known_errors": ["Against 15 barriers of small molecules on Ru, Rh, Ir and NiAl, derived from measurements (three are those of functionals that match molecular beams, one of them RPBE), the mean absolute error was 0.41 eV (46% of the mean size) in rev-vdW-DF2, 0.50 (55%) in r²SCAN+rVV10, 0.35 (39%) in optB88-vdW and 0.16 (18%) in RPBE. On average rev-vdW-DF2 put the 7 from the gas 0.56 eV (77%) too low, the 5 splittings on the surface 0.29 eV (31%) too low and the 3 recombinations 0.28 eV (22%) too high. In rev-vdW-DF2, 29 differences between them of over 0.2 eV (0.87 on average) were 58% off, and 86% had the right sign. So rev-vdW-DF2 missed our pass mark (0.2 eV and 25%, with differences under 50% off and 85% right in sign). RPBE met it. Trends between faces are barely tested. No measured case had a halogen, a precursor or a large ligand, or was on Mo or a silicide.", "That check is of clean faces. Among spectators only two values were checked, water's binding among O on Ru and CO's barrier to burning among O on Rh (with 0.44 of a layer, against the measured 0.5), and the mean absolute error was 0.18 eV (20% of the mean size) in rev-vdW-DF2, 0.33 (37%) in r²SCAN+rVV10, 0.18 (21%) in optB88-vdW and 0.27 (30%) in RPBE. These are too few for a pass.", "A lower arrangement may exist. A fragment that is no step's reactant has seldom had such a start.", "Of 161 random states and tops on covered faces, a search twice as long from another seed found one lower by over 0.1 eV for 29 (18%), by 1.12 eV at most, and only a higher one for 25. It found one for 1 of the 2 that had none.", "In 14 random cases with no spin in the narrower cells, VASP's r²SCAN+rVV10 gave the saddles' heights over their two ends within 0.008 eV of this program's on average (1.0% of their mean size), and 0.04 eV at worst."], "outcome": "The top is a saddle that was converged on DFT's forces, with a negative curvature along its mode. DFT relaxations from its two sides gave the structures before and after it. Those could stop at 0.05 eV/Å, so either may be a shelf and no true minimum. It's the highest point of a path of several stages, not all of which DFT followed. The reactants are still whole on both sides of this saddle, so it only changes how they're bound. A further search went on from there towards the products, and its top lies 0.91 eV lower in rev-vdW-DF2.", "top_above_the_free_molecule_eV": {"covered": {"r²SCAN+rVV10": 1.08, "optB88-vdW": 0.66, "RPBE": 1.22, "signs": "agree"}, "clean": {"rev-vdW-DF2": 0.51, "r²SCAN+rVV10": 0.36, "optB88-vdW": 0.55, "RPBE": 0.67}}, "top_above_the_products_eV": {"covered": {"rev-vdW-DF2": 1.23, "r²SCAN+rVV10": 1.25, "optB88-vdW": 1.24, "RPBE": 1.44, "range": "0.21 eV, 16% of their mean size (0.02 eV without RPBE)"}, "clean": {"rev-vdW-DF2": 1.22, "r²SCAN+rVV10": 1.37, "optB88-vdW": 1.17, "RPBE": 1.21}}, "rise_of_the_top_from_the_clean_face_eV": {"r²SCAN+rVV10": 0.72, "optB88-vdW": 0.11, "RPBE": 0.55, "signs": "agree"}, "rates": {"about": "By transition-state theory, at kT/h over the highest in free energy of the top and the two sides, with no tunnelling, diffusion or count of equivalent paths. Where two fragments meet, a constant is per site, and is to be multiplied by both coverages. The adsorbate's atoms vibrate harmonically on a rigid slab, with imaginary modes and those under 50 cm⁻¹ raised to that, which understates the entropy of what is loosely bound. They leave out the layer's own vibrations and the entropy of its arrangements. The reactants apart have no energy here, so no rise to them is counted.", "°C": [200, 300, 400], "backward": {"rev-vdW-DF2_zero_point_change_to_the_top_eV": -0.07, "rev-vdW-DF2_prefactor_over_the_top_at_300_°C_per_s": "8.4e+13", "log10_rate_constant_per_s": {"rev-vdW-DF2": [1.4, 3.7, 5.4], "r²SCAN+rVV10": [1.2, 3.5, 5.2], "optB88-vdW": [1.3, 3.6, 5.3], "RPBE": [-0.9, 1.8, 3.8], "range": [2.3, 1.9, 1.6], "range_without_RPBE": [0.2, 0.2, 0.2]}}}, "in_rev-vdW-DF2": {"apart": {"H*": "H to 1 Co and 1 Si"}, "along_the_path": {"before": {"parting_H1–H2_Å": 0.75, "bonded": "it lies clear of the slab"}, "top": {"eV_against_the_top_on_the_structures_mesh": 0.0, "parting_H1–H2_Å": 0.76, "bonded": "no bond to the slab"}, "after": {"eV_against_the_top_on_the_structures_mesh": -0.65, "parting_H1–H2_Å": 0.93, "bonded": "H to 1 Co (×2)"}}, "at_the_top": {"bonds_to_the_slab_Å": "none, and the nearest contact is 2.15 Å", "own_bonds_Å": {"H1–H2": 0.76}, "bader_charge_e": -0.0, "bader_charges_e": {"H1": 0.06, "H2": -0.06}, "work_function_eV": {"the_layer_alone": 5.8, "with_it": 5.76}, "wavenumbers_cm-1": "254i 118 208 499 541 4014", "to_the_nearest_spectators_Å": ["H1–Cl(l) 2.53", "H2–Cl(l) 2.58", "H1–Cl(l) 2.68"], "structure_Å": "H1 0.00 0.00 1.52; H2 0.26 -0.52 1.03; Cl(l) 0.46 2.49 1.45; Cl(l) 2.56 -1.57 1.55; Cl(l) -2.32 1.27 1.97"}}, "notes": ["In rev-vdW-DF2 the reactant's state has a rearranged layer and slab, which by themselves lie 0.65 eV below those against which the top is taken. The path wasn't joined to it, so no energy or rate is taken from that state.", "On the clean face, the saddle's mode hardly changes the reacting H–H distance, so it's mainly another motion, such as a turn, a slide or an approach to the slab."], "notes_on_the_results": {"doubts": ["H*, with the layer, moves an atom of the slab by about 1.44 Å, so it doesn't simply lie on the face as that was cut.", "The top, with the layer, moves an atom of the slab by about 1.25 Å, so it doesn't simply lie on the face as that was cut."]}, "run_times": ["a search for a fragment's layers with the learned potential PET-MAD (126 atoms): 2,509 s on 16 vCPUs (AMD EPYC).", "anneals by molecular dynamics, and relaxations with a learned potential, and not DFT (119 atoms): 93 s on one shared H100.", "relaxations with a learned potential, and not DFT (119 atoms): 2 s on one shared H100.", "rev-vdW-DF2 relaxation of a slab in our DFT code, 5 runs (119 atoms): 112 to 130 s each on 16 vCPUs (AMD EPYC, Intel Xeon).", "rev-vdW-DF2 single point on a slab in our DFT code, with a search for lower electronic states, 3 runs (119 to 121 atoms): 58 to 469 s each on 16 vCPUs (AMD EPYC, Intel Xeon).", "a search for a fragment's poses with the learned potential PET-MAD (110 atoms): 230 s on 16 vCPUs (AMD EPYC).", "a search for a step's saddles with the learned potential PET-MAD, 4 runs (110 to 121 atoms): 1,948 to 3,033 s each on 16 vCPUs (AMD EPYC, Intel Xeon).", "a search for a fragment's poses among spectators with the learned potential PET-MAD (121 atoms): 612 s on 16 vCPUs (AMD EPYC).", "rev-vdW-DF2 search for a saddle and its ends in our DFT code, with the learned potential PET-MAD choosing the steps, 3 runs (121 atoms): 592 to 1,096 s each on 16 vCPUs (AMD EPYC, Intel Xeon).", "r²SCAN+rVV10 single point on a slab in our DFT code, with a search for lower electronic states, 2 runs (119 to 121 atoms): 208 to 227 s each on 16 vCPUs (AMD EPYC, Intel Xeon).", "optB88-vdW single point on a slab in our DFT code, with a search for lower electronic states, 2 runs (119 to 121 atoms): 83 to 116 s each on 16 vCPUs (AMD EPYC, Intel Xeon).", "RPBE single point on a slab in our DFT code, with a search for lower electronic states, 2 runs (119 to 121 atoms): 59 to 86 s each on 16 vCPUs (AMD EPYC, Intel Xeon).", "rev-vdW-DF2 force constants of an adsorbate by finite differences in our DFT code (121 atoms): 360 s on 16 vCPUs (Intel Xeon)."]}